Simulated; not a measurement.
{"formula": "CrB", "space_group": "Cmcm", "property": "relaxed structure and formation energy", "method": {"name": "r²SCAN", "program": "dft", "known_error": "On magnetic metals in our tests, it missed measured formation enthalpies by 0.08 eV per atom and volumes by 2% on average."}, "notes": ["A learned potential took the relaxation's first steps, and DFT finished it. No distortion of lower symmetry was looked for, except any that an order of spins or orbitals brings, so the crystal may be unstable against one.", "The hull is built from a list of measured and predicted phases of these elements, in the same method. Most of those were relaxed by a learned potential and then loosely by DFT, which in a few left the potential's cell as it was.", "In our tests the cohesive energies of 22 transition metals missed by 0.4 eV per atom on average, and a compound carries its elements' errors in proportion.", "The states at the Fermi level are averaged over about 0.1 eV.", "A real form can lie above another if it is made at high pressure or temperature. DFT can also misrank two forms, as r²SCAN puts rutile above anatase, and hcp Co above bcc.", "r²SCAN puts the magnetic metals Cr, Fe and Co too low in energy beside many of their compounds, so one that has been made can seem unstable, most of all where that element is among its competing phases. In our tests, the formation energies of CoSb, Co₂P, Zr₂Co, HfCo₂, FeGe, FeSi and Cr₃Si lay about 0.1 to 0.2 eV per atom above measured ones, but those of Pt's alloys with Cr or Fe (CrPt₃, FePt, FePt₃ and Fe₃Pt) lay about as far below."], "caution": "Some of these results are doubtful; see the notes after them.", "structure": {"cell": {"a": 2.905, "b": 7.815, "c": 2.912}, "sites": [["Cr", "4c", 0, 0.1453, 0.25], ["B", "4c", 0, 0.4351, 0.25]], "relaxed_in": "r²SCAN", "before_relaxation": {"source": "a measured one from the Crystallography Open Database", "space_group": "Cmcm", "cell": {"a": 2.969, "b": 7.858, "c": 2.932}, "sites": [["Cr", "4c", 0, 0.1445, 0.25], ["B", "4c", 0, 0.435, 0.25]]}}, "values": {"formation_energy_eV_per_atom": -0.417, "energy_above_hull_meV_per_atom": 7, "cohesive_energy_eV_per_atom": 5.26, "band_gap_eV": 0.0, "states_at_fermi_level_per_eV_per_atom": 0.53, "unenhanced_sommerfeld_coefficient_mJ_per_K2_per_mol_of_atoms": 1.25, "density_g_per_cm3": 6.31, "volume_Å3_per_atom": 8.27, "magnetic_order": "antiferromagnetic", "kind_of_order_is_decided_in_this_method": true, "net_moment_μB_per_formula_unit": 0.0, "dimensions_of_bonding": 3, "is_polar": false, "nearest_neighbours_Å": {"B–B": 1.77, "Cr–B": 2.15}, "neighbours": {"Cr": "7 B (4 at 2.15, 2 at 2.19 and 1 at 2.27 Å) and 10 Cr (4 at 2.63, 2 at 2.70 and 4 at 2.91 Å)", "B": "2 B at 1.77 Å (110° apart) and 7 Cr (4 at 2.15, 2 at 2.19 and 1 at 2.27 Å)"}, "lowest_mixture_of_other_formulas": [{"formula": "Cr5B6", "space_group": "Cmmm", "share_of_atoms": 0.688, "formation_energy_eV_per_atom": -0.391, "structure_is_by_analogy": true}, {"formula": "Cr3B2", "space_group": "P4/mbm", "share_of_atoms": 0.312, "formation_energy_eV_per_atom": -0.305, "structure_is_by_analogy": true}], "energy_above_that_mixture_meV_per_atom": -53}, "measured": ["Measured at an unlisted temperature: a = 2.969 Å, b = 7.858 Å and c = 2.932 Å (Wyckoff, Crystal Structures, volume 1, 1963; COD 9008948). The relaxed volume is 3.4% smaller. In the measured cell, the relaxed fractional coordinates put every atom within 0.01 Å of its measured place.", "The measured bulk modulus is 269 GPa, by hydrostatic compression (Han et al., Applied Physics Letters, 2015).", "The measured hardness is 23.1 GPa, a Vickers hardness, under 1.96 N, at room temperature, by microindentation, on a single crystal (Okada et al., Kokushikan Daigaku Rikogakubu Kiyo, 2008).", "The measured melting point is 2373 K, by thermal analysis (quoted by Yamada et al., High Temperature Materials and Processes, 2008).", "Measured: band gap 0 eV (orthorhombic, Bf type, metallic, no gap).", "Measured: density 6.05 g/cm³ (orthorhombic (ξ), pycnometry).", "Measured: density 6.2 g/cm³ (single crystal).", "Measured: density 6.17 g/cm³ (orthorhombic).", "Measured: formation enthalpy -75.4 kJ/mol (orthorhombic).", "Measured: formation enthalpy -78.9 kJ/mol (orthorhombic, 298 K).", "Measured: volume 8.55 Å³/atom (diffraction)."], "notes_on_the_results": {"notes": ["The formation energy is relative to antiferromagnetic bcc Cr and α-rhombohedral B.", "The crystal lies 7 meV per atom above another structure of this formula, one from the Materials Project in space group I4_1/amd. That structure has a formation energy of −0.424 eV per atom and 8.2 Å³ per atom, and is listed with 8 atoms in its primitive cell. On its own mesh of k-points, that structure's gap is zero in r²SCAN (a full calculation may find another magnetic order). The Materials Project or the COD lists a sample in that space group.", "The relaxed crystal is itself among the listed phases, one from the Materials Project, and the Materials Project or the COD lists a sample in its space group.", "DFT often gives a metal weak moments that the real one lacks, so this one's may not be real."]}, "run_times": {"relaxation_and_ground_state": ["r²SCAN single point, 15 runs: from 2 s (4 atoms, 1,350 k-points, light settings) to 97 s (8 atoms, 640 k-points, spin-polarised, light settings) on 4 vCPUs (AMD EPYC), summing to 5.5 min.", "r²SCAN single point, 8 runs (8 atoms, spin-polarised): from 6 s (768 k-points, light settings) to 46 s (3,456 k-points) on 16 vCPUs, summing to 2.2 min.", "r²SCAN relaxation (4 atoms, 1,200 k-points, 6 steps): 11 s on 4 vCPUs (AMD EPYC).", "r²SCAN relaxation, 5 runs: from 21 s (4 atoms, 6,912 k-points, 8 steps) to 68 s (8 atoms, 486 k-points, spin-polarised, 11 steps) on 16 vCPUs, summing to 4.0 min.", "r²SCAN single point with band energies (8 atoms, 3,456 k-points, bands at 873 k-points, spin-polarised): 90 s on 16 vCPUs (AMD EPYC).", "Together these used 2.4 vCPU-hours."]}}